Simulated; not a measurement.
{"formula": "Cr4As3P", "space_group": "Pmm2", "property": "magnetic ground state among collinear orders", "method": {"name": "r²SCAN", "program": "dft", "known_error": "On metals of V to Ni other than oxides and halides in our tests, it told rightly whether a magnet has a net moment or is an antiferromagnet in 82 of 96, made strong magnets' net moments 14% too large on average, and gave moments to 13 of 22 that have no magnetic order. Its competing phases and elements may have used any of our builds. Put on one zero, their energies agreed within 0.13 meV per atom in nine of ten, but about one magnetic run in fifty ended in another state."}, "notes": ["The moments are spins alone, and a site's is that within a sphere whose radius is about 0.4 of its atom's shortest bond.", "A label such as Cr1 counts that element's sites, in the structure's order.", "r²SCAN puts the magnetic metals Cr, Fe and Co too low in energy beside many of their compounds, so one that has been made can seem unstable, most of all where that element is among its competing phases.", "Plain r²SCAN's moments in the antiferromagnetic metals that we tested were about right where the measured ones are large, but 1 to 2 μB too high where those are about 2 μB or less. Plain r²SCAN also gives moments, small or large, to many metals that have no magnetic order.", "r²SCAN's large moments on Cr made several metals' volumes over 5% too large in our tests."], "caution": "Some of these results are doubtful; see the notes after them.", "structure": {"cell": {"a": 3.683, "b": 5.629, "c": 6.252}, "sites": [["Cr", "2g", 0, 0.255, 0], ["Cr", "2h", 0.5, 0.2566, 0.4765], ["As", "1a", 0, 0, 0.3306], ["As", "1b", 0, 0.5, 0.6566], ["As", "1c", 0.5, 0, 0.8207], ["P", "1d", 0.5, 0.5, 0.1475]], "relaxed_in": "r²SCAN", "starting_structure": "a calculated one from the Open Quantum Materials Database"}, "values": {"magnetic_order": "antiferromagnetic", "kind_of_order_is_decided_in_this_method": true, "net_moment_μB_per_formula_unit": 0.0, "site_moments_μB": {"Cr1": [2.74, -2.74], "Cr2": [2.73, -2.73]}, "list_of_orders": [{"order": "the ground state's order (spins opposed in all of the Cr2–Cr2 pairs at 2.74 Å, all of the Cr1–Cr1 pairs at 2.87 Å, all of the Cr1–Cr2 pairs at 3.50 Å and none at 3.76 Å)", "energy_meV_per_magnetic_atom": -75}, {"order": "spins opposed in all of the Cr2–Cr2 pairs at 2.74 Å, all of the Cr1–Cr1 pairs at 2.87 Å, none of the Cr1–Cr2 pairs at 3.50 Å and none at 3.76 Å", "energy_meV_per_magnetic_atom": -39}, {"order": "spins opposed in all of the Cr2–Cr2 pairs at 2.74 Å, all of the Cr1–Cr1 pairs at 2.87 Å, all of the Cr1–Cr2 pairs at 3.50 Å and all at 3.76 Å", "energy_meV_per_magnetic_atom": -38}, {"order": "parallel spins", "energy_meV_per_magnetic_atom": 0}]}, "ground_state": {"method": "r²SCAN", "program": "dft", "energy_above_hull_meV_per_atom": 10}, "notes_on_the_results": {"notes": ["By their coarse meshes of k-points, the list's energies can be several meV off.", "The crystal's relaxation moved far from the starting structure.", "Spins are opposed in all of the Cr2–Cr2 pairs at 2.74 Å and in all of the Cr1–Cr1 pairs at 2.76 Å.", "This is the lowest state found from 46 collinear starts. The list's distances and energies, per Cr, are from rougher runs with fewer k-points, on one structure close to the final one. With the two compared states relaxed and with the full k-points, this state lies 38 meV per Cr below parallel spins. The list leaves out further states, from +1.3 up."]}}